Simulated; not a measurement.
{"formula": "K2Ce2S5", "space_group": "Cmce", "property": "effective masses", "method": {"name": "r²SCAN+rVV10 without spin–orbit coupling or phonons, as the bare bands' conductivity masses, averaged over each edge's carriers at 300 K", "program": "The DFT code and BoltzTraP2 26.3.1"}, "notes": ["A carrier's mass is the harmonic mean over directions.", "The distance to the next band is the least at one k-point, among the states within 0.1 eV of the edge.", "A density-of-states mass gives the effective density of states at 300 K, and can lie under the conductivity mass where a band isn't parabolic.", "Values are capped at 50 mₑ. A heavier mass is only rough, and the interpolation's noise can make it far too light.", "Coordinates of k are in the reciprocal axes of the conventional cell.", "The remaining notes are on the crystal's structure and ground state.", "r²SCAN leaves the 4f electron of trivalent Ce at the Fermi level, which can make an insulator a metal. A partly filled 4f shell has several states in r²SCAN, and a calculation can end in one that is up to 0.1 eV per atom above the lowest."], "caution": "Some of these results are doubtful; see the notes after them.", "structure": {"cell": {"a": 15.217, "b": 7.684, "c": 7.688}, "sites": [["K", "8d", 0.2058, 0, 0], ["Ce", "8f", 0, 0.1651, 0.3351], ["S", "4a", 0, 0, 0], ["S", "16g", 0.1139, 0.1453, 0.6449]], "relaxed_in": "r²SCAN+rVV10", "starting_structure": "a calculated one from the Alexandria database"}, "values": {"electron_mass_mₑ": 19, "electron_masses_by_direction_mₑ": {"along c": 13, "along b": 13, "along a": "over 50"}, "electron_density_of_states_mass_mₑ": 12, "effective_density_of_conduction_states_at_300_K_per_cm3": 1.1e+21, "conduction_bottom_at": "zone-boundary point k = (1, 0, 0)", "distance_to_the_next_conduction_band_eV": 0.0, "hole_mass_mₑ": 1.6, "hole_masses_by_direction_mₑ": {"along b": 1.0, "along c": 1.1, "along a": "over 50"}, "hole_density_of_states_mass_mₑ": 4.4, "effective_density_of_valence_states_at_300_K_per_cm3": 2.3e+20, "valence_top_at": "zone-boundary point k = (1, 0, 0)", "distance_to_the_next_valence_band_eV": 0.0}, "ground_state": {"method": "r²SCAN+rVV10", "program": "dft", "energy_above_hull_meV_per_atom": 41, "magnetic_order": "none"}, "notes_on_the_results": {"notes": ["Electrons, whose edge lies at the zone-boundary point k = (1, 0, 0): 12.7 mₑ along c, 12.9 along b and 2300 along a, with a harmonic mean of 19.1. Their density-of-states mass, with all bands and valleys, is 12.3 mₑ. At the edge's own wavevector, the next band lies 0.08 eV higher. Among the states within 0.1 eV of the edge, that vertical distance falls to zero.", "Holes, whose edge lies at the zone-boundary point k = (1, 0, 0): 1.04 mₑ along b, 1.06 along c and 140 along a, with a harmonic mean of 1.57. Their density-of-states mass, with all bands and valleys, is 4.39 mₑ. At the edge's own wavevector, the next band lies 0.03 eV lower. Among the states within 0.1 eV of the edge, that vertical distance falls to zero.", "With spin–orbit coupling the valence top is at Γ, so the holes' masses may differ from these.", "The gap of these bands, 0.70 eV, is well under HSE06's with spin–orbit coupling, 1.30, so their edges may be other states than the real ones, or have other shapes.", "The conduction band may be cerium's 4f, which r²SCAN misplaces.", "The remaining notes are on the crystal's structure and ground state.", "At its size, the gap in r²SCAN+rVV10 is typically 20 to 40% too narrow, by our tests, and can be under half the real one.", "Its Ce comes out tetravalent, with no moment, which is doubtful in a compound without N, O, F or Cl: in our tests Ce was trivalent in all 30 such compounds that had a gap and a measured structure, though most of their formulas ask for that. So the real crystal, if it exists, may have moments on Ce, and then a narrower gap or none, whatever the method's usual error."], "on_the_method": {"known_error": "We have no test on bands as narrow as its electrons', whose masses depend strongly on the functional, and whose real carriers often hop as small polarons."}}, "run_times": {"this_property": ["r²SCAN+rVV10 single point with band energies, 6 runs (18 atoms, 48 k-points): from 6 s (bands at 36 k-points) to 60 s (bands at 320 k-points) on 16 vCPUs, summing to 3.6 min.", "r²SCAN+rVV10 single point with band energies (18 atoms, 48 k-points, bands at 1 k-point): 28 s on 4 vCPUs (Intel Xeon).", "BoltzTraP2, band interpolation and Boltzmann transport (18 atoms, 27 bands, 721 irreducible k-points): 28 s on 4 vCPUs (AMD EPYC).", "Together these used 62 vCPU-minutes."]}}